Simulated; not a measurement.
{"formula": "Li4ZrF8", "space_group": "Pnma", "property": "electric field gradients and quadrupole couplings", "method": {"name": "r²SCAN", "program": "dft", "known_error": "In our tests on 74 crystals, 83 quadrupole couplings of various elements lay typically 10% from the measured ones, and within 25% four times in five, though small ones can be far off."}, "notes": ["The gradients are for atoms at rest. Vzz is the tensor's principal value of largest size. A coupling is the size of eQVzz/h, for the isotope's tabulated quadrupole moment Q (Stone, IAEA, INDC(NDS)-0833, 2021). A site's number counts its element's sites in the structure's order.", "The remaining notes are on the crystal's structure and ground state.", "The gap of a halide in r²SCAN is typically 25 to 35% too narrow, by our tests."], "structure": {"cell": {"a": 9.507, "b": 9.574, "c": 5.63}, "sites": [["Li", "8d", 0.1031, 0.0805, 0.1293], ["Li", "8d", 0.13, 0.058, 0.619], ["Zr", "4c", 0.3647, 0.25, 0.8712], ["F", "4c", 0.2101, 0.25, 0.1224], ["F", "4c", 0.2106, 0.25, 0.6209], ["F", "8d", 0.0203, 0.616, 0.1451], ["F", "8d", 0.0224, 0.6204, 0.6041], ["F", "8d", 0.2361, 0.5359, 0.3738]], "relaxed_in": "r²SCAN", "starting_structure": "a measured one from the Crystallography Open Database"}, "values": {"sites": {"Li1": {"Vzz_1e21_V_per_m2": -0.057, "asymmetry": 0.3, "Vzz_axis": "towards a neighbouring F", "isotope": "7Li", "quadrupole_coupling_size_MHz": 0.055, "highest_NQR_line_MHz": 0.028}, "Li2": {"Vzz_1e21_V_per_m2": -0.039, "asymmetry": 0.55, "Vzz_axis": "at 38° to its shortest bond (to F)", "isotope": "7Li", "quadrupole_coupling_size_MHz": 0.038, "highest_NQR_line_MHz": 0.02}, "Zr": {"Vzz_1e21_V_per_m2": -4.55, "asymmetry": 0.55, "isotope": "91Zr", "quadrupole_coupling_size_MHz": 19.4, "highest_NQR_line_MHz": 5.52}, "F1": {"Vzz_1e21_V_per_m2": 4.58, "asymmetry": 0.21}, "F2": {"Vzz_1e21_V_per_m2": 4.07, "asymmetry": 0.33}, "F3": {"Vzz_1e21_V_per_m2": 5.69, "asymmetry": 0.46}, "F4": {"Vzz_1e21_V_per_m2": 5.69, "asymmetry": 0.68}, "F5": {"Vzz_1e21_V_per_m2": 3.45, "asymmetry": 0.17}}}, "ground_state": {"method": "r²SCAN", "program": "dft", "energy_above_hull_meV_per_atom": 0, "magnetic_order": "none"}, "run_times": {"this_property": ["r²SCAN single point with electric field gradients (52 atoms, 72 k-points): 12 s on 16 vCPUs (AMD EPYC)."]}}